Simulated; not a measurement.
{"formula": "Sr2GaRuO6", "space_group": "Fm-3m", "property": "band gap", "method": {"name": "HSE06, without phonons or spin–orbit coupling", "program": "dft", "known_error": "In our one test on a magnet of a 4d or 5d metal HSE06's gap was about 2 eV wider than the measured one, and in 44 magnetic insulators of 3d metals it missed by 0.7 eV on average."}, "notes": ["Whether the gap is direct is judged in the zone of the magnetic cell, which is twice as large as the crystal's primitive cell and folds its bands.", "The remaining notes are on the crystal's structure and ground state.", "r²SCAN can choose the wrong magnetic order, or give one to a crystal that really has none."], "caution": "The crystal's structure or ground state is in some doubt; see the notes after the results.", "values": {"band_gap_eV": 2.14, "gap_type": "indirect", "least_direct_gap_eV": 2.41}, "structure": {"cell": {"a": 7.804}, "sites": [["Sr", "8c", 0.25, 0.25, 0.25], ["Ga", "4a", 0, 0, 0], ["Ru", "4b", 0.5, 0.5, 0.5], ["O", "24e", 0.2511, 0, 0]], "relaxed_in": "r²SCAN", "starting_structure": "a calculated one from the Alexandria database"}, "ground_state": {"method": "r²SCAN", "program": "dft", "energy_above_hull_meV_per_atom": 0, "band_gap_eV": 0.84, "magnetic_order": "antiferromagnetic"}, "notes_on_the_results": {"notes": ["The remaining notes are on the crystal's structure and ground state.", "The ground state leaves out spin–orbit coupling, which is strong on Ru, and can change or remove the moments, and with them the order and any gap."]}, "run_times": {"this_property": ["HSE06 single point with band energies (20 atoms, 32 k-points, bands at 2 k-points, spin-polarised): 26 s on 16 vCPUs (AMD EPYC)."]}}